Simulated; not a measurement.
{"formula": "ZrSe2", "space_group": "P-3m1", "property": "one free layer's structure and bands, and the energy to peel it off the crystal", "method": {"name": "r²SCAN+rVV10, with HSE06 for the gap that is marked so", "program": "dft", "known_error": "In our tests its exfoliation energies lay within the wide scatter of measurements for three crystals and 35% under the one measurement for a fourth, the gaps of 11 monolayers were on average a fifth narrower than tunnelling spectra give on a substrate (which itself narrows them), and the ionisation energies of three dichalcogenides were within 0.15 eV of the usual values on a substrate, so that with the narrow gaps their affinities came out 0.4 to 0.6 eV too large, while wide-gap BN's ionisation energy was 1.5 eV too small. Those tests were all without HSE06."}, "notes": ["The layer's values leave out spin–orbit coupling.", "The shortest contact between the crystal's layers is Se–Se.", "The layer was relaxed with about 14 Å of vacuum between its images, keeping its symmetry, and wasn't tested for distortions or unstable vibrations. Its cell is converged to about 0.3% by its stress, with any steps made between relaxations in fixed cells.", "The space group and the ground state are the bulk crystal's, as are the sizes of the errors in the later notes, though their warnings about the method hold for the layer too."], "caution": "Some of these results are doubtful; see the notes after them.", "values": {"exfoliation_energy_meV_per_Å2": 18.9, "exfoliation_energy_meV_per_atom": 78, "layer_band_gap_eV": 0.82, "layer_gap_is_direct": false, "layer_least_direct_gap_eV": 1.43, "layer_valence_top_at": "Γ", "layer_conduction_bottom_at": "M", "layer_band_gap_hse06_eV": 1.18, "layer_ionisation_energy_eV": 5.98, "layer_electron_affinity_eV": 5.15, "layer_magnetic_order": "none", "layer_thickness_between_outermost_nuclei_Å": 3.13, "layer_strain_when_freed_percent": 0.0, "layer_spacing_in_the_crystal_Å": 6.18, "shortest_contact_between_layers_Å": 3.75}, "structure": {"free_layer": {"layer_group_in_its_standard_setting": "p-3m1", "cell": {"a": 3.788, "b": 3.788, "gamma": 120.0}, "columns": ["element", "x", "y", "height_Å"], "atoms": [["Zr", 0.0, 0.0, 0.0], ["Se", 0.3333, 0.6667, -1.567], ["Se", 0.6667, 0.3333, 1.567]], "relaxed_in": "r²SCAN+rVV10"}, "bulk_crystal": {"cell": {"a": 3.788, "c": 6.183}, "sites": [["Zr", "1a", 0, 0, 0], ["Se", "2d", "1/3", "2/3", 0.2537]], "relaxed_in": "r²SCAN+rVV10", "starting_structure": "a calculated one from the Materials Project"}}, "ground_state": {"method": "r²SCAN+rVV10", "program": "dft", "energy_above_hull_meV_per_atom": 0, "magnetic_order": "none"}, "notes_on_the_results": {"notes": ["Where the edges lie is less sure than the gap, since other valleys may come close.", "In HSE06, by the DFT code, at the same positions and without spin–orbit coupling, the layer's gap is 1.18 eV, indirect by 0.70 eV. The crystal's gap in HSE06 is 0.96 eV.", "The remaining notes are on the crystal's structure and ground state.", "At its size, the gap in r²SCAN+rVV10 is typically 20 to 40% too narrow, by our tests, and can be under half the real one."]}, "run_times": {"this_property": ["r²SCAN+rVV10 single point, 7 runs (3 atoms): from 4 s to 8 s (both of those: 384 k-points) on 4 vCPUs, summing to 38 s.", "r²SCAN+rVV10 relaxation in a fixed cell, 2 runs (3 atoms, 64 k-points, cell with vacuum): 18 s (5 steps) and 25 s (3 steps) on 4 vCPUs (Intel Xeon).", "r²SCAN+rVV10 single point with band energies, 2 runs (3 atoms, 64 k-points, cell with vacuum): 4 s (bands at 45 k-points) and 18 s (bands at 95 k-points) on 4 vCPUs.", "HSE06 single point with band energies, 2 runs (3 atoms): 14 s (240 k-points, bands at 3 k-points) and 30 s (98 k-points, bands at 2 k-points, cell with vacuum) on 16 vCPUs.", "Together these used 19 vCPU-minutes."]}}